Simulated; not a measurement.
{"formula": "BaTeF6", "space_group": "Fdd2", "property": "surface energy and band edges", "of": {"face": "(0 1 0)", "termination": "F, with F at 0.89 Å beneath it as cut"}, "method": {"name": "r²SCAN on a slab, with HSE06 for the band edges that are marked so", "program": "dft", "known_error": "In our tests on ten faces, ionisation energies were on average 0.4 eV off in HSE06 and 0.8 in r²SCAN, and up to 1.1 and 1.7 too low (MgO), and seven faces' affinities 0.3 and 0.4 eV off on average, and up to 0.9 and 1.2; the surface energy is untested."}, "notes": ["The band edges are the crystal's own, and leave out the face's states in the gap.", "The cut isn't flat, but goes round some atoms.", "The cut breaks 11.8 Ba–F (2.59 to 3.03 Å) bonds per nm², for the two new faces together.", "The slab is bare and stoichiometric. A learned potential (PET-OMat) chose its cut and starting positions, from which r²SCAN relaxed it, with its middle held. A reconstruction may have been missed.", "The remaining notes are on the crystal's structure and ground state.", "The gap of a halide in r²SCAN is typically 25 to 35% too narrow, by our tests.", "With spin–orbit coupling a gap in r²SCAN is usually too narrow, so it needn't be nearer the real one than the gap without."], "caution": "Some of these results are doubtful; see the notes after them.", "values": {"surface_energy_J_per_m2": 0.28, "ionisation_energy_eV": 8.77, "electron_affinity_eV": 2.74, "ionisation_energy_hse06_eV": 9.6, "electron_affinity_hse06_eV": 2.49, "gap_at_face_eV": 5.73, "filled_surface_states_above_valence_top_eV": 0.3, "tensile_surface_stress_averaged_over_directions_N_per_m": 0.2, "outer_atoms_move_out_from_slab_middle_A": {"F": 0.18}}, "structure": {"cell": {"a": 15.105, "b": 15.254, "c": 8.956}, "sites": [["Ba", "16b", 0.0766, 0.116, 0], ["Te", "16b", 0.1061, 0.1433, 0.5613], ["F", "16b", 0.0053, 0.1584, 0.7067], ["F", "16b", 0.0186, 0.3932, 0.7512], ["F", "16b", 0.0848, 0.2657, 0.4949], ["F", "16b", 0.0831, 0.4482, 0.4594], ["F", "16b", 0.0901, 0.4572, 0.9697], ["F", "16b", 0.1096, 0.2992, 0.9553]], "relaxed_in": "r²SCAN", "starting_structure": "a measured one from the Crystallography Open Database", "slab": {"atoms": 96, "thickness_A": 22.9, "surface_cell": {"a": 8.78, "b": 8.78, "gamma": 118.7}}}, "ground_state": {"method": "r²SCAN", "program": "dft", "energy_above_hull_meV_per_atom": 0, "magnetic_order": "none"}, "notes_on_the_results": {"notes": ["The gap is wider than any in our tests, so the band edges may be off by more than in those.", "The values leave out spin–orbit coupling, which takes the crystal's gap from 6.03 to 5.83 eV, and can move both band edges.", "The remaining notes are on the crystal's structure and ground state.", "The ground state's band edges weren't searched for again with spin–orbit coupling, so its gap with that may be too wide."]}, "run_times": {"this_property": ["The learned potential PET-OMat, first guess at the structure, which DFT may not use (32 atoms): 9 s on 4 vCPUs (Intel Xeon).", "The learned potential PET-OMat, screening and relaxations of candidate slabs, 4 runs: from 3.9 min (at most 128 atoms, 1 face) to 23 min (at most 128 atoms, 12 faces) on 16 vCPUs (AMD EPYC), summing to 37 min.", "r²SCAN relaxation in a fixed cell, 7 runs (4 k-points, cell with vacuum): from 33 s (64 atoms, 8 steps) to 78 s (96 atoms, 7 steps) on 16 vCPUs (AMD EPYC), summing to 6.0 min.", "r²SCAN single point, 10 runs (cell with vacuum): from 14 s (64 atoms, 4 k-points) to 72 s (96 atoms, 9 k-points) on 16 vCPUs, summing to 5.8 min.", "r²SCAN single point, 3 runs (32 atoms): from 37 s (36 k-points) to 47 s (30 k-points) on 4 vCPUs (AMD EPYC), summing to 2.1 min.", "r²SCAN single point with band energies, 3 runs (96 atoms, cell with vacuum): from 2.0 min (9 k-points, bands at 13 k-points) to 2.4 min (6 k-points, bands at 14 k-points) on 16 vCPUs (AMD EPYC), summing to 6.3 min.", "r²SCAN single point with band energies (32 atoms, 3×3×3 k-mesh, bands at 1 k-point): 25 s on 4 vCPUs (AMD EPYC).", "HSE06 single point with band energies (32 atoms, 3×3×3 k-mesh, bands at 4 k-points): 95 s on 16 vCPUs (AMD EPYC).", "HSE06 single point, 3 runs (64 atoms, 4 k-points, cell with vacuum): 83 s to 2.3 min each on 16 vCPUs (AMD EPYC), summing to 5.1 min.", "Together these used 17 vCPU-hours.", "These runs were for 4 cuts of its faces together."]}}